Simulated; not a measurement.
{"formula": "Mg8CuIn2", "space_group": "Immm", "property": "orbital make-up of the electronic states", "method": {"name": "r²SCAN, with Löwdin's projections of the states", "program": "our DFT code", "known_error": "In our tests on 61 crystals, our DFT code and VASP agreed within 0.05 eV on a centre and 1 point on a share nine times in ten, but another choice of orbitals often changes a share by 10 to 60% of itself, and typically moves a centre by 0.1 eV, or by 0.3 for an early metal's d and 0.7 for a metal's p."}, "notes": ["Our DFT code projects the states on free atoms' orbitals, made orthogonal by Löwdin's method, and our own script averages over energy, so counts and shares are approximate.", "A shell's centre is the mean energy of the middle 80% of its filled states, over all its element's atoms, and its marks are the means around their 10% and 90% points. Its count includes its share of the bonds, so a formally empty shell has one too.", "Energies are from the Fermi level, and states are counted down to −12 eV, or −17 for In 5s and In 5p. A shell may have gaps between its marks, so its centre is a mean and needn't be a level. Weight in a distant band can pull a mark far out, and the centre too.", "Densities of states are of both spins, and are converged to about 5%, except beside narrow peaks and in dips. Those at the Fermi level are averaged over about 0.1 eV, so beside a steep edge they take in its tail.", "These states are calculated without spin–orbit coupling, which would split In 5p."], "caution": "Some of these results are doubtful; see the notes after them.", "values": {"filled_shells": {"Cu 3d": {"electrons_per_atom": 9.9, "centre_eV": -3.36, "lower_mark_eV": -3.6, "upper_mark_eV": -2.9}, "In 5s": {"electrons_per_atom": 1.7, "centre_eV": -5.85, "lower_mark_eV": -7.8, "upper_mark_eV": -2.2}, "In 5p": {"electrons_per_atom": 3.9, "centre_eV": -2.51, "lower_mark_eV": -4.9, "upper_mark_eV": -0.6}}, "states_at_the_fermi_level_per_eV_per_atom": 0.33, "mean_states_per_eV_per_atom_in_ranges_from_the_fermi_level": {"−1.5 to 0 eV": 0.34, "−0.3 to 0 eV": 0.35, "0 to 0.3 eV": 0.32, "0 to 1.5 eV": 0.34}, "shares_at_the_fermi_level_percent": {"In 5p": 32, "In 5s": 3, "Cu 3d": 1, "the rest": 63}, "states_at_the_fermi_level_per_eV_per_atom_of_its_element": {"Cu 3d": 0.042, "In 5s": 0.059, "In 5p": 0.58}}, "structure": {"cell": {"a": 4.875, "b": 6.624, "c": 14.568}, "sites": [["Mg", "4g", 0, 0.2354, 0], ["Mg", "4i", 0, 0, 0.1837], ["Mg", "8l", 0, 0.2434, 0.3668], ["Cu", "2b", 0, 0.5, 0.5], ["In", "4j", 0.5, 0, 0.3205]], "relaxed_in": "r²SCAN", "starting_structure": "a calculated one from the Alexandria database"}, "ground_state": {"method": "r²SCAN", "program": "our DFT code", "energy_above_hull_meV_per_atom": 36, "magnetic_order": "none"}, "notes_on_the_results": {"notes": ["Within 1.5 eV of the Fermi level the density of states, per eV and atom and averaged over about 0.1 eV, is highest (0.38) at the upper end of that range. Within 1.5 eV of the Fermi level it is lowest (0.30) at −0.65 eV.", "The rest of the states lies in shells that aren't named, such as most elements' outer s, or in no orbital, as between the atoms. At the Fermi level it is so large that the named shells are a poor description. Most metals' empty p shells aren't projected on, so their neighbours' counts and shares take in part of that weight."]}, "run_times": {"this_property": ["Our DFT code, r²SCAN single point with density of states (11 atoms, 8×8×8 k-mesh, 14×14×14 k-mesh for the density of states): 53 s on 16 vCPUs (Intel Xeon)."]}}